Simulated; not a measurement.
{"formula": "NiSn3F9", "space_group": "Cc", "property": "altermagnetism and spin splitting", "method": {"name": "r²SCAN+U (U = 2.4 eV on Ni)", "program": "dft", "known_error": "Its classing of a given order agreed with a second analysis for all 137 antiferromagnets in our tests, and r²SCAN overstated the largest splitting by 40% in the one metal that we set against photoemission (Yang et al., arXiv:2405.12575)."}, "notes": ["These values belong to the calculated collinear order, which may well not be the real one, and another order would have others.", "The remaining notes are on the crystal's structure and ground state.", "In our tests on five chlorides and bromides, the gap in r²SCAN with a U was up to 1.5 eV too narrow. We have tested no fluoride, whose gap may be several eV too narrow.", "r²SCAN+U can choose the wrong magnetic order, or give one to a crystal that really has none."], "caution": "The crystal's structure or ground state is in some doubt; see the notes after the results.", "values": {"is_altermagnet": true, "largest_spin_moment_within_a_sphere_μB": 1.74, "wave_type": "d", "mean_splitting_in_the_top_1_eV_of_filled_states_eV": 0.019, "mean_splitting_in_the_bottom_1_eV_of_empty_states_eV": 0.018, "largest_splitting_in_those_filled_states_eV": 0.082, "is_clearly_below_other_sorts_of_order": false, "best_other_order_less_best_altermagnet_meV_per_magnetic_atom": -0.4}, "structure": {"cell": {"a": 13.86, "b": 7.162, "c": 9.412, "beta": 114.5}, "sites": [["Ni", "4a", 0, 0.1902, 0], ["Sn", "4a", 0.0647, 0.4869, 0.2906], ["Sn", "4a", 0.2397, 0.0108, 0.3654], ["Sn", "4a", 0.3309, 0.4334, 0.7065], ["F", "4a", 0.0346, 0.2247, 0.8156], ["F", "4a", 0.0475, 0.4631, 0.0562], ["F", "4a", 0.1475, 0.1116, 0.1422], ["F", "4a", 0.1646, 0.289, 0.4285], ["F", "4a", 0.2057, 0.4023, 0.8123], ["F", "4a", 0.3178, 0.1433, 0.7377], ["F", "4a", 0.3515, 0.2169, 0.3724], ["F", "4a", 0.4395, 0.4375, 0.9404], ["F", "4a", 0.4754, 0.2879, 0.6931]], "relaxed_in": "r²SCAN+U (U = 2.4 eV on Ni)", "starting_structure": "a calculated one from the Alexandria database"}, "ground_state": {"method": "r²SCAN+U", "program": "dft", "energy_above_hull_meV_per_atom": 127, "magnetic_order": "antiferromagnetic"}, "notes_on_the_results": {"notes": ["In the calculated order, spins are opposed in all of the Ni–Ni pairs at 5.44 Å and in all at 6.47 Å. The real crystal's pattern can be another.", "It is an altermagnet, of d-wave type. No translation or inversion takes one spin's atoms to the other's, but a glide reflection does. So the two spins' bands are split, with a sign that changes across two surfaces through Γ. Of the orders that were searched, the best that isn't an altermagnet lies within 1 meV per Ni of it, which is too close to rank. An order that alternates from cell to cell is no altermagnet. For each of the 5 distinct ways to double the cell, the one that is most like this order was also run, with no atom moved from this order's own relaxed structure. The lowest of those, which alternates across the (1 1 −1) planes, lies within 1 meV per Ni of it, which is too close to rank. The energy that is given for the best other order counts the lowest of the doubled cells too.", "The splittings leave out spin–orbit coupling, and are between each band and the same band of the other spin at its k-point. A mean splitting is over a mesh of 251 k-points that is skewed to keep off the planes where symmetry allows no splitting. The largest splitting found in the top 1 eV of the filled states is 0.082 eV, between −0.26 and −0.18 eV from the valence top, at the zone-boundary point k = (0.5, 0.5, 0). Bands are paired in order of energy, which understates a splitting where they cross. Here k is in the reciprocal axes of the conventional cell.", "The remaining notes are on the crystal's structure and ground state.", "A non-collinear magnetic order, of which none was calculated, is likely to be lower."]}, "run_times": {"this_property": ["r²SCAN+U single point with band energies (26 atoms, 100 k-points, bands at 125 k-points, spin-polarised): 2.2 min on 16 vCPUs (AMD EPYC).", "r²SCAN+U single point, 6 runs (spin-polarised): from 44 s (26 atoms, 4×4×4 k-mesh) to 2.9 min (52 atoms, 32 k-points) on 16 vCPUs (AMD EPYC), summing to 10 min.", "Together these used 3.3 vCPU-hours."]}}